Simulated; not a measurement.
{"formula": "PtTeSe4", "space_group": "C2/m", "property": "point defect", "of": {"defect": "Pm on Pt's site"}, "method": {"name": "HSE06 supercell at one k-point, with the atoms held where r²SCAN+rVV10 left them after a search in PBEsol, and corrected for its size, with the 4f electrons of Pm held in the core, as many as Pm³⁺ has", "program": "VASP 6.6.1, with our DFT code for the band gap and the permittivities, and pydefect 0.10.1 for the correction", "known_error": "This sort of defect wasn't checked systematically, but donors' levels deeper than 0.1 eV were 0.3 eV from measured ones on average, and anion vacancies' 0.5 eV; any level at which the 4f shell of Pm gains or loses an electron is missing, and so is any charge that needs one."}, "notes": ["Only the nearest neighbours are listed, so longer bonds may be left out.", "A shallow level's depth isn't the hybrid's own, since the model takes its mass and permittivity from the study in r²SCAN.", "The remaining notes are on the crystal's structure and ground state.", "Without spin–orbit coupling, a narrow gap in r²SCAN+rVV10 of a compound of Sb, Te, Hg or Tl can be too wide as well as too narrow."], "caution": "Some of these results are doubtful; see the notes after them.", "structure": {"cell": {"a": 12.075, "b": 3.797, "c": 6.588, "beta": 101.02}, "sites": [["Pt", "2a", 0, 0, 0], ["Te", "2d", 0, 0.5, 0.5], ["Se", "4i", 0.1329, 0, 0.3474], ["Se", "4i", 0.3791, 0, 0.0923]], "relaxed_in": "r²SCAN+rVV10", "starting_structure": "a calculated one from the Open Quantum Materials Database"}, "values": {"host_band_gap_eV": 0.43, "stable_charges": [0, -1], "transition_levels": [{"charges": "0/-1", "above_valence_band_eV": 0.0, "below_conduction_band_eV": 0.43, "kind": "shallow acceptor"}]}, "ground_state": {"method": "r²SCAN+rVV10", "program": "our DFT code", "energy_above_hull_meV_per_atom": 63, "magnetic_order": "none"}, "notes_on_the_results": {"notes": ["Charges from +1 to −1 were calculated, in a supercell of 48 atoms whose images lie 10.1 Å apart. There, at one mean-value k-point, away from Γ, VASP relaxed ten defect structures with PBEsol, and then, with r²SCAN+rVV10, the best at each charge that the defect held. A relaxation stops, often at its first step in the second functional, once it is predicted to gain under 4 meV more in the first or 8 meV in the second, and that gain is counted. One that runs out of steps may have up to 50 meV left. The size correction (after Kumagai and Oba) uses a static permittivity of 13 to 63 by axis, from our DFT code's perturbation theory with r²SCAN. That functional gives this crystal a direct gap of only 0.40 eV, so the permittivity is a rough one, from a coarse k-mesh that avoids the points of high symmetry.", "VASP then ran HSE06 on three of the defect's structures and on the perfect cell, with the atoms held. Those are the states that were stable in r²SCAN or might become so, and the hybrid hasn't tested any other charge. The valence-band top is the perfect cell's highest level, moved by r²SCAN's step from its k-point to the true top, and the gap of 0.4 eV is HSE06's by our DFT code. These values leave out spin–orbit coupling, which widens the ground state's gap by 0.02 eV.", "As the Fermi level rises through the gap, the defect's charge goes from 0 to −1. (0/−1) is shallow: no deeper state of its hole was found, and a hydrogen-like model with a calculated band mass of 0.43 free-electron masses binds it by under 0.01 eV. No positive state was found to be stable in the gap.", "Counting from the valence-band top, the study from r²SCAN+rVV10's energies, in the same gap, has (0/−1) shallow, under 0.01 eV from the valence-band top by a hydrogen-like model.", "At a charge of −1, it has 6 Se at 2.86 to 3.01 Å, where Pt had 6 Se at 2.54 Å, and lies 0.5 Å off the site.", "The 4f electrons of Pm are held in the core, so any band edge, level or trapping that they would bring is left out. This method can miss carriers that trap themselves on low-spin Co in its oxides, so it may miss one on Pt here, and a shallow level may in truth be deep.", "The remaining notes are on the crystal's structure and ground state.", "The crystal's relaxation began in space group P-1 with 6 atoms in the primitive cell, and ended within 0.03 Å of the higher symmetry of space group C2/m."]}, "run_times": {"this_property": ["Our DFT code, r²SCAN single point, 2 runs (6 atoms): 6 s (72 k-points) and 15 s (288 k-points) on 4 vCPUs (AMD EPYC).", "Our DFT code, r²SCAN single point with band energies (6 atoms, 160 k-points, bands at 390 k-points): 10 s on 16 vCPUs (AMD EPYC).", "Our DFT code, r²SCAN single point with band energies, 2 runs (6 atoms, 160 k-points): 14 s (bands at 91 k-points) and 14 s (bands at 90 k-points) on 4 vCPUs (AMD EPYC).", "Our DFT code, HSE06 single point with band energies, 3 runs (6 atoms, 112 k-points): from 3.0 min (bands at 9 k-points) to 4.0 min (bands at 14 k-points) on 16 vCPUs (AMD EPYC), summing to 10 min.", "Our DFT code, HSE06 single point (6 atoms, 112 k-points): 87 s on 16 vCPUs (AMD EPYC).", "Our DFT code, r²SCAN single point with band energies (6 atoms, 128 k-points, bands at 4 k-points): 10 s on 4 vCPUs (AMD EPYC).", "Our DFT code, r²SCAN DFPT permittivity and Born charges with their ground state (6 atoms, 72 k-points): 91 s on 16 vCPUs (AMD EPYC).", "Our DFT code, r²SCAN DFPT Γ-point phonons with their ground state (6 atoms, 72 k-points): 4.5 min on 16 vCPUs (AMD EPYC).", "pydefect, finite-size charge corrections, 10 runs: 2 to 3 s each on 4 vCPUs, summing to 24 s.", "Its runs, timed or not, include those on the perfect crystal, and the semilocal search for the defect's structures."]}}